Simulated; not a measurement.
{"formula": "AlSb", "space_group": "F-43m", "property": "the optical frequencies, with the atoms that move in each", "method": {"name": "lattice dynamics at Γ, starting from the crystal as relaxed in optB86b-vdW", "program": "VASP 6.6.1", "run_in": "optB86b-vdW", "as_run": ["VASP calculated the vibrations at Γ from displacements in optB86b-vdW, for the relaxed crystal."], "in_general": "The harmonic frequencies at the zone centre of the primitive cell are calculated in the ground state's own method and magnetic order, for a metal or an insulator. They leave out the longitudinal shift, anharmonicity and the rest of the zone, so they can't show that a crystal is stable. Against 15 or more crystals' measurements, r²SCAN's and HSE06's highest frequency was typically 2 or 3% off, more if soft. Our DFT code gives the force constants, or VASP the forces on displaced atoms, from which our own scripts take them. The scripts impose the crystal's symmetry and the acoustic sum rule, and find the modes."}, "notes": ["VASP calculated the vibrations at Γ from displacements in optB86b-vdW, for the relaxed crystal."], "values": {"lowest_optical_vibration_at_Γ_in_cm⁻¹": 308, "highest_vibration_at_Γ_without_the_longitudinal_shift_in_cm⁻¹": 308}, "structure": {"cell": {"a": 6.188}, "sites": [["Al", "4a", 0, 0, 0], ["Sb", "4c", 0.25, 0.25, 0.25]], "relaxed_in": "optB86b-vdW", "starting_structure": "a measured one from the Crystallography Open Database"}, "notes_on_the_results": {"notes": ["Optical vibrations at Γ in cm⁻¹: 308 (×3). Its kinetic energy is 82% Al and 18% Sb. In a polar crystal these are the transverse frequencies.", "Each element's frequency in cm⁻¹, if one of its atoms moved in every primitive cell, all in step, with the other atoms held, as a root mean square over sites and directions: Al 279 and Sb 131. The root mean square of all the frequencies at Γ, with the three acoustic ones as zero, is 218 cm⁻¹."]}, "run_times": {"this_calculation": ["VASP, optB86b-vdW forces in one displaced cell for Γ phonons, 2 runs (2 atoms, 7×7×7 k-mesh): 24 s each on 16 vCPUs (AMD EPYC)."]}}